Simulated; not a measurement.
{"formula": "Fe3Al2Si3O12", "space_group": "I-4c2", "property": "relaxed structure and ground state", "method": {"name": "PBE+U (U = 3.5 eV on Fe)", "program": "dft", "in_general": "The crystal is relaxed with density functional theory in a plane-wave PAW code, using PBE+U, with spin. That is PBE, a GGA functional, with Dudarev's U of 2.4 eV on V, 2.8 eV on Cr, 3.9 eV on Mn, 3.5 eV on Fe, 3.32 eV on Co, 6.2 eV on Ni, 4.38 eV on Mo and 6.2 eV on W. DFT starts from a learned potential's guess (PET-MAD or PET-OMat) where that lies near the starting structure, and from the starting structure too where the guess goes far. A few collinear magnetic orders are tried wherever a moment survives, and the relaxation keeps the starting symmetry unless such an order, or an order of the orbitals, lowers it. All this is at 0 K, for perfectly ordered crystals, without zero-point energy, spin–orbit coupling or long-range dispersion forces. Each U acts on the metal's d orbitals, made orthogonal to its neighbours' orbitals. The values are those that Wang et al. use (2021, Sci. Rep. 11, 15496), but we refitted V's, Cr's and Fe's to measured enthalpies, since theirs act on other orbitals and are too strong on these. With a U the d electrons can settle in several states, so the DFT code searches for the lowest within the cell. Where its orbitals have less symmetry than the crystal, the atoms are free to follow.", "caveats": ["The reference energies of O₂, F₂, Cl₂ and each metal with a U, and most values of U, were fitted to measured formation enthalpies, which may have included this crystal's."]}, "caution": "Some of these results are doubtful; see the notes after them.", "structure": {"cell": {"a": 11.669, "c": 11.67}, "sites": [["Fe", "4a", 0, 0, 0.25], ["Fe", "4d", 0, 0.5, 0], ["Fe", "16i", 0.125, 0.2479, 0.126], ["Al", "16i", 0.001, 0.2504, 0.8755], ["Si", "4b", 0, 0, 0], ["Si", "4c", 0, 0.5, 0.25], ["Si", "16i", 0.125, 0.2503, 0.6243], ["O", "16i", 0.034, 0.2029, 0.7221], ["O", "16i", 0.0338, 0.2989, 0.5276], ["O", "16i", 0.0471, 0.0973, 0.4085], ["O", "16i", 0.0486, 0.4028, 0.8407], ["O", "16i", 0.1528, 0.2152, 0.9242], ["O", "16i", 0.1527, 0.2832, 0.3282]], "relaxed_in": "PBE+U (U = 3.5 eV on Fe)", "starting_structure": "a measured one from the Crystallography Open Database", "before_relaxation": {"space_group": "Ia-3d", "cell": {"a": 11.525}, "sites": [["Fe", "24c", 0.125, 0, 0.25], ["Al", "16a", 0, 0, 0], ["Si", "24d", 0.375, 0, 0.25], ["O", "96h", 0.034, 0.049, 0.6528]]}}, "values": {"volume_Å3_per_atom": 9.93, "density_g_per_cm3": 4.16, "formation_energy_eV_per_atom": -2.682, "band_gap_eV": 3.25, "least_direct_gap_eV": 3.26, "magnetic_order": "antiferromagnetic", "net_spin_moment_μB_per_formula_unit": 0.0, "largest_atomic_spin_moment_μB": 3.54}, "measured": ["Measured at 293 K, in space group Ia-3d: a = 11.525 Å (Physics and Chemistry of Minerals 19, 121, 1992; COD 9006109). That crystal was made under high pressure. The relaxed volume is 3.8% larger. The relaxed crystal is less symmetric than the measured one: its atoms are displaced by up to 0.03 Å."], "notes_on_the_results": {"notes": ["Relaxed Fe₃Al₂Si₃O₁₂: space group I-4c2, which is within 0.1 Å of space group Ia-3d, 80 atoms in the primitive cell, 9.93 Å³ per atom, 4.16 g/cm³", "The crystal began in space group Ia-3d with 80 atoms in the primitive cell, and lost some of that symmetry.", "Neighbours: Fe1, Fe2 and Fe3 have 8 O at 2.22 to 2.43 Å. Al has 6 O at 1.91 Å [AlO₆ octahedron]. Si1, Si2 and Si3 have 4 O at 1.65 Å [SiO₄ tetrahedron, angles 100 to 115°]. O1, O2, O3, O4, O5 and O6 have 1 Si at 1.65 Å, 1 Al at 1.91 Å (Si–O–Al 132 to 133°) and 2 Fe at 2.22 to 2.43 Å. The shortest Fe–Si distance is 2.92 Å, Fe–Al 3.25 Å, Al–Si 3.25 Å, Fe–Fe 3.54 Å and Si–Si 3.56 Å.", "Formation energy: −2.682 eV per atom, from Fe's fitted energy, fcc Al (space group Fm-3m), Si (space group Fd-3m) and O₂'s fitted energy.", "Magnetism: antiferromagnetic, with no net moment. Spins are opposed in all of the Fe1–Fe3 pairs at 3.55 Å and in all of the Fe2–Fe3 pairs at 3.60 Å. The moments within atomic spheres, whose radii are about 0.4 of each atom's shortest bond and so grow with it, are Fe2 ±3.54, Fe1 ±3.53, Fe3 ±3.53, O5 ±0.03, O6 ±0.04 μB.", "This is the lowest state found from 54 collinear starts. On the structure relaxed from parallel spins, rougher runs with fewer k-points give the states these energies in meV per Fe, by the share of pairs that are opposed: this order (none of Fe3–Fe3 at 3.53 Å and all of Fe1–Fe3 at 3.55 Å), −4.3; all of Fe3–Fe3 at 3.53 Å, half of Fe1–Fe3 at 3.55 Å and all of Fe2–Fe2 at 5.84 Å, −4.0; all of Fe3–Fe3 at 3.53 Å, half of Fe1–Fe3 at 3.55 Å and none of Fe2–Fe2 at 5.84 Å, −4.0; parallel, 0. With each relaxed and with the full k-points, this state lies 4.3 meV per Fe below parallel spins. The list leaves out further states, from −3.6 up.", "Occupations of the d shells' natural orbitals, out of 1 for each spin, with U = 3.5 eV on Fe: Fe2, majority 1.00 × 5 and minority 0.99, 0.08 × 2, 0.05, 0.04; Fe1, majority 1.00 × 5 and minority 0.99, 0.09, 0.08, 0.05, 0.04; Fe3, majority 1.00 × 5 and minority 0.99, 0.09, 0.08, 0.05, 0.04.", "These electrons may settle in several states, and this is the lowest that a search found in this cell. Their orbitals have less symmetry than the starting structure, and the atoms were free to follow.", "Band gap (PBE+U): 3.25 eV, indirect, from the zone-boundary point k = (0, 0, 1) to the zone-boundary point k = (0.5, 0.5, 0). The least direct gap is 3.26 eV, at the zone-boundary point k = (0.5, 0.5, 0). Here k is in the reciprocal axes of the conventional cell."]}, "run_times": {"this_calculation": ["The learned potential PET-OMat, first guess at the structure, which DFT may not use (80 atoms): 12 s on 4 vCPUs (Intel Xeon).", "PBE+U single point, 42 runs (spin-polarised): from 16 s to 2.5 min (both of those: 80 atoms, 2×2×2 k-mesh, light settings) on 16 vCPUs, summing to 37 min.", "PBE+U single point, 20 runs (80 atoms, 2×2×2 k-mesh, light settings): from 25 s to 71 s (spin-polarised) on 4 vCPUs (AMD EPYC), summing to 19 min.", "PBE+U search for the lowest filling of the orbitals, 2 runs (80 atoms, spin-polarised, light settings): 5.9 min (4 k-points) and 25 min (2×2×2 k-mesh) on 16 vCPUs (Intel Xeon).", "PBE+U search for the lowest filling of the orbitals (80 atoms, 4 k-points, spin-polarised, light settings): 83 s on 4 vCPUs (AMD EPYC).", "PBE+U relaxation, 5 runs (80 atoms, spin-polarised): from 61 s (16 k-points, 5 steps) to 4.5 min (4×4×4 k-mesh, 3 steps) on 16 vCPUs, summing to 14 min.", "PBE+U single point with band energies, 2 runs (80 atoms, 4×4×4 k-mesh, spin-polarised): 91 s (bands at 15 k-points) and 93 s (bands at 18 k-points) on 16 vCPUs (AMD EPYC).", "Together these used 24 vCPU-hours."]}}